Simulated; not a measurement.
{"formula": "AuZr6N4", "space_group": "Cmcm", "property": "electric field gradients and quadrupole couplings", "method": {"name": "r²SCAN", "program": "dft", "known_error": "These runs use's own PAW data, which differ from the ground state's."}, "notes": ["The gradients are for atoms at rest. Vzz is the tensor's principal value of largest size. A coupling is the size of eQVzz/h, for the isotope's tabulated quadrupole moment Q (Stone, IAEA, INDC(NDS)-0833, 2021). A site's number counts its element's sites in the structure's order.", "Spin–orbit coupling is left out, which can move the gradients at and beside Au. In our tests it moved some heavy elements' by next to nothing, and Bi's in Bi₂Se₃ by over half."], "values": {"sites": {"Au": {"Vzz_1e21_V_per_m2": 26.0, "asymmetry": 0.17, "Vzz_axis": "along a", "isotope": "197Au", "quadrupole_coupling_size_MHz": 343, "highest_NQR_line_MHz": 172}, "Zr1": {"Vzz_1e21_V_per_m2": -4.06, "asymmetry": 0.29, "isotope": "91Zr", "quadrupole_coupling_size_MHz": 17.3, "highest_NQR_line_MHz": 5.1}, "Zr2": {"Vzz_1e21_V_per_m2": -3.42, "asymmetry": 0.69, "isotope": "91Zr", "quadrupole_coupling_size_MHz": 14.5, "highest_NQR_line_MHz": 4.05}, "Zr3": {"Vzz_1e21_V_per_m2": -1.68, "asymmetry": 0.15, "isotope": "91Zr", "quadrupole_coupling_size_MHz": 7.14, "highest_NQR_line_MHz": 2.13}, "Zr4": {"Vzz_1e21_V_per_m2": -2.22, "asymmetry": 0.64, "isotope": "91Zr", "quadrupole_coupling_size_MHz": 9.46, "highest_NQR_line_MHz": 2.66}, "N1": {"Vzz_1e21_V_per_m2": -0.29, "asymmetry": 0.05, "isotope": "14N", "quadrupole_coupling_size_MHz": 0.146, "highest_NQR_line_MHz": 0.111}, "N2": {"Vzz_1e21_V_per_m2": -1.29, "asymmetry": 0.22, "isotope": "14N", "quadrupole_coupling_size_MHz": 0.635, "highest_NQR_line_MHz": 0.511}}}, "structure": {"cell": {"a": 3.331, "b": 11.124, "c": 17.317}, "sites": [["Au", "4c", 0, 0.1573, 0.25], ["Zr", "4a", 0, 0, 0], ["Zr", "4c", 0, 0.8552, 0.25], ["Zr", "8f", 0, 0.2777, 0.0785], ["Zr", "8f", 0, 0.4646, 0.6469], ["N", "8f", 0, 0.0951, 0.6204], ["N", "8f", 0, 0.3609, 0.5389]], "relaxed_in": "r²SCAN", "starting_structure": "a calculated one from the Alexandria database"}, "ground_state": {"method": "r²SCAN", "program": "dft", "energy_above_hull_meV_per_atom": 32, "magnetic_order": "none"}, "notes_on_the_results": {"notes": ["By Löwdin's projections in the DFT code, Au's d orbitals hold 9.45 electrons, and dxy + dx²−y² − (dxz + dyz)/2 − dz² is −0.03, with z along the axis of Vzz. These counts move charge from anions to cations, so they compare only between sites with like neighbours, and to about 0.03 electron. A positive imbalance makes Vzz more positive, but uneven p orbitals, which aren't counted, often outweigh it.", "The gradient at Au is less sure than the known error says. Those of linear gold(I) were 11 to 38% too small, and those of square-planar gold(III) up to 1.9 mm/s off, most of all where the measured one is near zero.", "At Zr1, Zr2, Zr3, Zr4, N1 and N2, a coarser mesh of k-points may change the gradient by up to a quarter, or by 0.04 × 10²¹ V/m² where it is small."]}, "run_times": {"this_property": ["r²SCAN single point with electric field gradients (22 atoms, 588 k-points): 5.0 min on 4 vCPUs (Intel Xeon).", "r²SCAN single point with electric field gradients on a coarser k-mesh as a check (22 atoms, 300 k-points): 62 s on 4 vCPUs (Intel Xeon).", "r²SCAN single point (22 atoms, 300 k-points): 46 s on 16 vCPUs (Intel Xeon).", "Together these used 36 vCPU-minutes."]}}